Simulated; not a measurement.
{"formula": "BaTaSbO6", "space_group": "P-31c", "property": "lattice thermal conductivity", "of": {"temperature_K": 300}, "method": {"name": "the phonons' Boltzmann equation with three-phonon, four-phonon and isotope scattering, and wave-like tunnelling between branches, on forces from r²SCAN", "program": "The DFT code, phono3py 4.13 and FourPhonon 1.3, with our own scripts for the force constants", "known_error": "In our test of r²SCAN near 300 K on 44 crystals that are bonded in three dimensions, it lay typically 13% above single crystals' measured values and 50% above polycrystals', and one in ten was off by a factor of 2."}, "notes": ["The crystal is taken as perfectly ordered, and any mixing of its elements on one kind of site, as in a solid solution, would usually lower the conductivity, and greatly if their masses differ widely.", "The conductivity is a mean over directions, for the perfect lattice as it is at 0 K, whether or not that survives to this temperature.", "The force constants were fitted to the forces in 78 randomly displaced supercells, with Born charges found by perturbation theory with r²SCAN.", "The strongest bonds set the cubic forces' share, which says little of a loosely held atom.", "The carriers' medians are weighted by the heat that each mode carries, and that of the free path needn't be the product of the other two. These medians follow whichever modes still carry the heat, so more scattering can raise them.", "The carriers' speed along a direction is only its part that way, and the figures that name no direction are of the mean.", "Branches are counted from the lowest at each wavevector.", "The phonons' mesh has 405 wavevectors, and a listed mode's share of the heat is that of all its equivalent wavevectors together. The modes nearest Γ also stand for the longer waves that the mesh misses, so their shares, and those of the lowest frequencies, depend on the mesh.", "Tunnelling between branches is in the conductivity, and is left out of the shares of the heat and of the medians.", "Wavevectors q are in the reciprocal axes of the conventional cell.", "The values leave out spin–orbit coupling.", "The remaining notes are on the crystal's structure and ground state.", "In a wide-gap oxide of Ti, V, Nb, Ta, Mo or W, the gap in r²SCAN is typically 0 to 15% below the measured edge of absorption, by our tests."], "caution": "Some of these results are doubtful; see the notes after them.", "values": {"conductivity_W_per_m_K": 4.4, "conductivity_by_axis_W_per_m_K": {"a": 5.5, "b": 5.5, "c": 2.4}, "isotopically_pure_conductivity_W_per_m_K": 4.4, "conductivity_in_100_nm_grains_W_per_m_K": 3.4, "conductivity_by_axis_within_one_100_nm_grain_W_per_m_K": {"a": 4.2, "b": 4.2, "c": 1.7}, "frequency_below_which_heat_is_carried_in_100_nm_grains_cm-1": {"50%": 60, "90%": 225}, "percent_of_heat_by_the_lowest_three_branches_in_100_nm_grains": 40, "lattice_thermal_diffusivity_mm2_per_s": 2.2, "isochoric_heat_capacity_MJ_per_m3_K": 1.99, "heat_carriers": {"median_free_path_nm": 21, "median_speed_km_per_s": 2.5, "median_lifetime_ps": 9.7, "percent_of_heat_capacity_that_carries_half_the_heat": 2.3}, "heat_carriers_along_the_best_direction": {"median_speed_km_per_s": 2.1, "median_lifetime_ps": 9.4, "percent_of_heat_capacity_that_carries_half_the_heat": 1.3}, "heat_carriers_along_the_worst_direction": {"median_speed_km_per_s": 1.6, "median_lifetime_ps": 13, "percent_of_heat_capacity_that_carries_half_the_heat": 0.66}, "frequency_below_which_heat_is_carried_cm-1": {"50%": 56, "90%": 202}, "percent_of_heat_by_frequency_cm-1": {"0 to 50": 45, "50 to 100": 33, "100 to 150": 8, "150 to 200": 4, "200 to 250": 4, "250 to 300": 2, "over 300": 3}, "percent_of_heat_by_branch": {"1": 12, "2": 16, "3": 18, "4": 13, "5": 7, "6": 6, "7 to 54": 27}, "modes_that_carry_the_most_heat": [{"branch": 3, "at": "q = (1/9, 0, 0)", "equivalent_wavevectors": 6, "frequency_cm-1": 46, "speed_km_per_s": 5.6, "lifetime_ps": 25, "percent_of_heat": 7.8}, {"branch": 4, "at": "q = (1/9, 0, 1/5)", "equivalent_wavevectors": 12, "frequency_cm-1": 49, "speed_km_per_s": 5.2, "lifetime_ps": 14, "percent_of_heat": 5.8}, {"branch": 2, "at": "q = (1/9, 0, 1/5)", "equivalent_wavevectors": 12, "frequency_cm-1": 26, "speed_km_per_s": 3.0, "lifetime_ps": 22, "percent_of_heat": 3.3}, {"branch": 1, "at": "q = (1/9, 0, 1/5)", "equivalent_wavevectors": 12, "frequency_cm-1": 22, "speed_km_per_s": 2.6, "lifetime_ps": 26, "percent_of_heat": 2.7}, {"branch": 3, "at": "q = (0, 0, 1/5)", "equivalent_wavevectors": 2, "frequency_cm-1": 22, "speed_km_per_s": 3.7, "lifetime_ps": 80, "percent_of_heat": 2.7}, {"branch": 5, "at": "q = (1/9, 0, 2/5)", "equivalent_wavevectors": 12, "frequency_cm-1": 57, "speed_km_per_s": 4.1, "lifetime_ps": 9.4, "percent_of_heat": 2.0}, {"branch": 2, "at": "q = (2/9, −1/9, 1/5)", "equivalent_wavevectors": 6, "frequency_cm-1": 35, "speed_km_per_s": 2.5, "lifetime_ps": 42, "percent_of_heat": 1.8}, {"branch": 2, "at": "q = (1/9, 0, 0)", "equivalent_wavevectors": 6, "frequency_cm-1": 25, "speed_km_per_s": 3.0, "lifetime_ps": 17, "percent_of_heat": 1.6}], "heat_capacity_weighted_anharmonic_linewidth_percent_of_frequency": 1.5, "cubic_forces_at_classical_thermal_displacements_percent_of_harmonic": 14, "four_phonon_percent_of_heat_carrying_phonons_scattering": 7, "tunnelling_percent_of_conductivity": 5}, "structure": {"cell": {"a": 5.363, "c": 11.422}, "sites": [["Ba", "2b", 0, 0, 0], ["Ta", "2c", "1/3", "2/3", 0.25], ["Sb", "2d", "2/3", "1/3", 0.25], ["O", "12i", -0.0006, 0.3917, 0.1524]], "relaxed_in": "r²SCAN", "starting_structure": "a calculated one from the Alexandria database"}, "ground_state": {"method": "r²SCAN", "program": "dft", "energy_above_hull_meV_per_atom": 42, "magnetic_order": "none"}, "notes_on_the_results": {"notes": ["The conductivity would be 8% higher without four-phonon scattering, and unchanged in the relaxation-time approximation.", "Our own correction for the longest sound waves, which phono3py's mesh samples poorly, gives 10% of the conductivity.", "The grains' walls are taken to scatter every phonon. The conductivity in grains includes 0.22 W/(m K) of tunnelling, which was calculated again with the walls' scattering added to the modes' widths. The values by axis within one grain include tunnelling.", "Tunnelling isn't calculated again for the mean values without four-phonon scattering and with one isotope of each element, but is held at 0.22 W/(m K).", "By the fitted force constants, the lowest optical mode at Γ is 51 cm⁻¹, moving the atoms mostly perpendicular to c, with 46% of its kinetic energy on Ta, 30% on Sb and 23% on O; and the lowest mode of the waves that double the cell, at M, is 26 cm⁻¹, moving the atoms mostly perpendicular to c, with 51% of its kinetic energy on Ba, 27% on Ta and 13% on O. Under 40 cm⁻¹ the fit can be off by tens of cm⁻¹, and can hide a weak instability. A mode can be low because its atoms are heavy, so these shares needn't show which atom is held most loosely.", "A separate calculation of its harmonic spectrum, by frozen waves, found no imaginary mode at its own wavevectors."]}, "run_times": {"this_property": ["Drawing of randomly displaced supercells: 2 s on 4 vCPUs (Intel Xeon).", "r²SCAN single point, 62 runs: from 5 s (72 atoms, 4 k-points) to 48 s (90 atoms, 2×2×2 k-mesh) on 16 vCPUs, summing to 15 min.", "r²SCAN single point, 20 runs: from 13 s (54 atoms, 4 k-points) to 33 s (72 atoms, 3 k-points) on 4 vCPUs (Intel Xeon), summing to 7.8 min.", "r²SCAN DFPT permittivity and Born charges with their ground state (18 atoms, 48 k-points, further k-points of its own for the field's response): 19 s on 16 vCPUs (Intel Xeon).", "phono3py and FourPhonon, phonon Boltzmann transport with three-phonon scattering and randomly sampled four-phonon processes, after a fit of force constants to given forces (18 atoms, 405 three-phonon q-points): 3.7 min on 16 vCPUs (AMD EPYC).", "Together these used 5.6 vCPU-hours."]}}